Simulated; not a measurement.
{"formula": "VRuRh", "space_group": "P3m1", "property": "magnetocrystalline anisotropy and orbital moments", "method": {"name": "r²SCAN with spin–orbit coupling, in the projected form, by second variation, summed by tetrahedra", "program": "dft", "known_error": "On 20 ferromagnetic metals in our tests, given their measured structures and orders, it had the measured easy direction for 16 and the anisotropy constant within a factor of two for 10, but another order can reverse its sign. r²SCAN has no unique form for spins that can tilt. On 60 random magnets with small cells, in the DFT code but with smearing, older PAW data and coarser k-meshes, the spin–orbit part in its multicollinear form, which we trust less, differed from the projected form's by a median of 21%, and had the other sign for 6. In the projected form, second variation came within 10% of self-consistent runs for 56 of the 58 of those that had both."}, "notes": ["The anisotropy is for 0 K, and includes the dipolar energy. We haven't tested the orbital moments against measurements.", "An element's sites are numbered as they come in the structure."], "caution": "The crystal's structure or ground state is in some doubt; see the notes after the results.", "values": {"anisotropy_constant_MJ_per_m3": -0.031, "anisotropy_energy_meV_per_magnetic_atom": -0.0078, "easy_plane_at_right_angles_to": "c", "direction_is_clear_of_the_k_point_error": false, "orbital_moments_μB": {"spins along c": {"V1": 0.0, "V2": -0.002, "Ru1": 0.003, "Ru2": 0.003, "Rh1": 0.002}, "spins along a": {"V1": -0.002, "V2": -0.003, "Ru1": 0.002, "Ru2": 0.004, "Rh1": 0.001}}}, "structure": {"cell": {"a": 4.205, "c": 5.276}, "sites": [["V", "1a", 0, 0, 0], ["V", "1b", "1/3", "2/3", 0.4672], ["Ru", "1a", 0, 0, 0.4877], ["Ru", "1c", "2/3", "1/3", 0.2285], ["Rh", "1b", "1/3", "2/3", 0.9681], ["Rh", "1c", "2/3", "1/3", 0.7299]], "relaxed_in": "r²SCAN", "starting_structure": "a calculated one from the Alexandria database"}, "ground_state": {"method": "r²SCAN", "program": "dft", "energy_above_hull_meV_per_atom": 45, "magnetic_order": "ferromagnetic", "kind_of_order_is_decided_in_this_method": false}, "notes_on_the_results": {"notes": ["Spin–orbit coupling is added to the collinear state by second variation. In r²SCAN the spin moments within atomic spheres are V1 0.12, V2 0.16, Ru1 −0.05, Ru2 −0.06 μB.", "The spins come out lying in the plane at right angles to c. Along c they cost 0.0078 meV per magnetic atom more, so K = −0.0311 MJ/m³, to within about 0.0170 from the k-points and how they are summed. K is too near its error, so which direction is easier isn't settled.", "In meV per magnetic atom, the energy along a less that along c is made of −0.0055 from spin–orbit coupling in second variation with smearing, −0.0024 from removing the smearing and +0.0001 from the dipolar fields between the atoms (without a sample's shape). Half the change in each element's spin–orbit energy is V −0.0003, Ru +0.0010, Rh −0.0061. That splits what two elements cause together equally between them, and would add up to the first part if second order were exact.", "Orbital moments are means over a site's atoms, projected on orthogonalised (Löwdin) atomic orbitals, in second variation, and positive where parallel to the atom's spin.", "The dipolar part is summed over the spin density of the run without spin–orbit coupling. It leaves out each atom's field on itself, taking an atom to be all the points that lie nearest to it.", "In its projected form, r²SCAN sees the spin density only along the direction that is being tested, so a tilt of the spins away from that direction has no exchange field.", "The finest k-mesh has 4,200 points. The directions' energies are summed on it by tetrahedra, which have no smearing but converge more slowly with the k-mesh. The density, the spin and orbital moments and the elements' shares have a Gaussian smearing of 0.1 eV. The PAW data and the cutoff, of 495 eV, are the defaults of the DFT code.", "The remaining notes are on the crystal's structure and ground state.", "The magnetic order is undecided, since the lowest states are too close to rank with confidence. DFT often gives a metal weak moments that the real one lacks, so this one's may not be real."]}, "run_times": {"this_property": ["r²SCAN single point (6 atoms, 525 k-points, spin-polarised): 46 s on 4 vCPUs (Intel Xeon).", "NumPy and SciPy, dipolar sum over the spin density: 6 s on 4 vCPUs (Intel Xeon).", "r²SCAN single point with force-theorem magnetic anisotropy, continued from the converged state (6 atoms, 525 k-points, 4,200-point k-mesh for the non-self-consistent bands, spin-polarised): 5.9 min on 4 vCPUs (Intel Xeon).", "Together these used 27 vCPU-minutes."]}}